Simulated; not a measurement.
{"formula": "MnAu5Sb", "space_group": "P4/mmm", "property": "electric field gradients and quadrupole couplings", "method": {"name": "r²SCAN", "program": "dft", "known_error": "These runs use the DFT code's usual PAW data, as the ground state did."}, "notes": ["The gradients are for atoms at rest. Vzz is the tensor's principal value of largest size. A coupling is the size of eQVzz/h, for the isotope's tabulated quadrupole moment Q (Stone, IAEA, INDC(NDS)-0833, 2021). A site's number counts its element's sites in the structure's order.", "Spin–orbit coupling is left out, which can move the gradients at and beside Au and Sb. In our tests it moved some heavy elements' by next to nothing, and Bi's in Bi₂Se₃ by over half.", "The gradients are those of the magnetic state, whose order, uneven filling of the orbitals or slight distortion can give a site a gradient or an asymmetry that the structure's symmetry forbids. Where it makes a site's atoms differ, the largest is given. An NQR line leaves out the hyperfine field of that order, which would split it.", "The remaining notes are on the crystal's structure and ground state.", "r²SCAN can give a metal moments that are too large, or that the real one lacks, and can choose the wrong order."], "caution": "Some of these results are doubtful; see the notes after them.", "structure": {"cell": {"a": 4.092, "c": 8.156}, "sites": [["Mn", "1a", 0, 0, 0], ["Au", "1c", 0.5, 0.5, 0], ["Au", "4i", 0, 0.5, 0.2485], ["Sb", "1d", 0.5, 0.5, 0.5]], "relaxed_in": "r²SCAN", "starting_structure": "a calculated one from the Alexandria database"}, "values": {"sites": {"Mn": {"Vzz_1e21_V_per_m2": -0.4, "asymmetry": 0.02, "isotope": "55Mn", "quadrupole_coupling_size_MHz": 3.22, "highest_NQR_line_MHz": 0.965}, "Au1": {"Vzz_1e21_V_per_m2": -5.22, "asymmetry": 0.08, "Vzz_axis": "along c", "isotope": "197Au", "quadrupole_coupling_size_MHz": 69.1, "highest_NQR_line_MHz": 34.6}, "Au2": {"Vzz_1e21_V_per_m2": 5.02, "asymmetry": 0.66, "Vzz_axis": "along c", "isotope": "197Au", "quadrupole_coupling_size_MHz": 66.4, "highest_NQR_line_MHz": 35.5}, "Sb": {"Vzz_1e21_V_per_m2": 8.64, "asymmetry": 0.07, "isotope": "121Sb", "quadrupole_coupling_size_MHz": 113, "highest_NQR_line_MHz": 34.0}}}, "ground_state": {"method": "r²SCAN", "program": "dft", "energy_above_hull_meV_per_atom": 84, "magnetic_order": "antiferromagnetic"}, "notes_on_the_results": {"notes": ["At Au1, a coarser mesh of k-points changes the gradient by 8%.", "At Au2, a coarser mesh of k-points changes the gradient by 5%.", "By Löwdin's projections in the DFT code, Au1's d orbitals hold 9.73 electrons, and dxy + dx²−y² − (dxz + dyz)/2 − dz² is 0.00, with z along the axis of Vzz; Au2's d orbitals hold 9.72 electrons, and dxy + dx²−y² − (dxz + dyz)/2 − dz² is +0.01, with z along the axis of Vzz. These counts move charge from anions to cations, so they compare only between sites with like neighbours, and to about 0.03 electron. A positive imbalance makes Vzz more positive, but uneven p orbitals, which aren't counted, often outweigh it.", "The gradient at Au1 and Au2 is less sure than the known error says. Those of linear gold(I) were 11 to 38% too small, and those of square-planar gold(III) up to 1.9 mm/s off, most of all where the measured one is near zero.", "At Mn and Sb, a coarser mesh of k-points may change the gradient by up to a quarter, or by 0.04 × 10²¹ V/m² where it is small.", "The remaining notes are on the crystal's structure and ground state.", "In its magnetic order, a distortion strains the crystal by up to 0.2%, which is averaged out in the structure that is given."]}, "run_times": {"this_property": ["r²SCAN single point with electric field gradients (14 atoms, 720 k-points, spin-polarised): 2.1 min on 16 vCPUs (Intel Xeon).", "r²SCAN single point with electric field gradients on a coarser k-mesh as a check (14 atoms, 350 k-points, spin-polarised): 82 s on 16 vCPUs (Intel Xeon).", "r²SCAN single point (14 atoms, 360 k-points, spin-polarised): 68 s on 16 vCPUs (AMD EPYC).", "Together these used 74 vCPU-minutes."]}}